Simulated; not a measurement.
{"formula": "Cs2PdI6", "space_group": "Fm-3m", "property": "Seebeck coefficient against doping and temperature", "of": {"carriers": "holes"}, "method": {"name": "Boltzmann equation at a constant relaxation time, on r²SCAN's bands with spin–orbit coupling and without rVV10", "program": "The DFT code and BoltzTraP2 26.3.1", "known_error": "In our tests on six undoped semimetals at 300 K, it had the wrong sign in four, and missed the measured coefficients by 9 to 177 μV/K. In later tests with the DFT code on ScAs and WSi₂, whose bands overlap by over 1 eV, it had the right signs, and missed their small coefficients by up to 7 μV/K. In our tests on 18 doped crystals with gaps under 1 eV in r²SCAN, it missed 76 measured coefficients by 24 μV/K in the median, and nine in ten by under 100."}, "notes": ["BoltzTraP2 interpolated the bands from 61 k-points that symmetry leaves distinct, and misses further points near the edges by about 2 meV.", "The undoped values hang on the gap, and the coefficient above all on the assumption that electrons and holes have the same relaxation time.", "Each mass is that of one parabolic band with as many holes and the same conductivity or Seebeck coefficient. Those are of the holes alone, and count the undoped crystal's own among them.", "While one sign of carrier conducts, the coefficient depends on how the relaxation time changes with energy, and not on its length. The second set of values has scattering in proportion to the density of states, which in doped crystals missed measurements by more, nearly always falling short, and sometimes had the wrong sign.", "Doping only moves the Fermi level in the static crystal's bands, which is crude at 10²¹ per cm³. Phonon drag and polarons are left out, and whether the crystal can be so doped or so heated isn't calculated."], "caution": "Some of these results are doubtful; see the notes after them.", "structure": {"cell": {"a": 11.288}, "sites": [["Cs", "8c", 0.25, 0.25, 0.25], ["Pd", "4a", 0, 0, 0], ["I", "24e", 0.2398, 0, 0]], "relaxed_in": "r²SCAN+rVV10", "starting_structure": "a measured one from the Crystallography Open Database"}, "values": {"net_doping_per_cm3": [1e+18, 1e+19, 1e+20, 1e+21], "seebeck_coefficient_microvolt_per_K": {"300 K": [-82, -36, 169, 96], "600 K": [-68, -60, 35, 149], "900 K": [-56, -53, -19, 142]}, "seebeck_coefficient_with_scattering_by_density_of_states_microvolt_per_K": {"300 K": [-150, -143, 23, 30], "600 K": [-125, -126, -124, 33], "900 K": [-104, -104, -110, -40]}, "conductivity_over_relaxation_time_1e18_per_ohm_m_s": {"300 K": [1.4, 1.3, 2.4, 18], "600 K": [5.6, 5.5, 5.1, 17], "900 K": [11, 11, 10, 17]}, "undoped_seebeck_coefficient_microvolt_per_K": {"300 K": -87, "600 K": -69, "900 K": -56}, "undoped_seebeck_coefficient_with_scattering_by_density_of_states_microvolt_per_K": {"300 K": -150, "600 K": -125, "900 K": -103}, "undoped_conductivity_over_relaxation_time_1e18_per_ohm_m_s": {"300 K": 1.4, "600 K": 5.6, "900 K": 11}, "undoped_carriers_of_each_sign_per_cm3": {"300 K": 1.6e+19, "600 K": 7.2e+19, "900 K": 1.7e+20}, "fermi_level_below_the_valence_band_top_eV": {"300 K": [-0.03, -0.03, 0.02, 0.14], "600 K": [-0.06, -0.06, -0.02, 0.11], "900 K": [-0.09, -0.09, -0.07, 0.07]}, "conductivity_mass_in_electron_masses": {"300 K": [1.3, 1.3, 1.3, 1.6], "600 K": [1.5, 1.5, 1.5, 1.7], "900 K": [1.7, 1.7, 1.7, 1.9]}, "seebeck_mass_in_electron_masses": {"300 K": [2.1, 2.1, 2.2, 3.4], "600 K": [2.9, 2.9, 2.9, 3.3], "900 K": [2.9, 2.9, 2.9, 2.9]}, "highest_power_factor_over_relaxation_time_1e10_W_per_m_K2_s": {"300 K": 17, "600 K": 38, "900 K": 35}, "doping_at_that_power_factor_per_cm3": {"300 K": 1e+21, "600 K": 1e+21, "900 K": 1e+21}, "seebeck_coefficient_at_that_power_factor_microvolt_per_K": {"300 K": 96, "600 K": 149, "900 K": 142}, "with_a_coefficient_of_at_least_100_microvolt_per_K": {"highest_power_factor_over_relaxation_time_1e10_W_per_m_K2_s": {"300 K": 16}, "doping_at_that_power_factor_per_cm3": {"300 K": 9e+20}, "seebeck_coefficient_at_that_power_factor_microvolt_per_K": {"300 K": 101}}, "gap_of_these_bands_eV": 0.04}, "ground_state": {"method": "r²SCAN+rVV10", "program": "dft", "energy_above_hull_meV_per_atom": 0, "magnetic_order": "none"}, "notes_on_the_results": {"notes": ["The undoped crystal's own electrons and holes change the coefficient by 10 μV/K or more up to 10²⁰ per cm³ at 300 K, up to 10²⁰ at 600 K and up to 10²¹ at 900 K, and the second set's often at heavier doping and lower temperature too. Those values, of which some even have their sign reversed, hang on the gap, and on giving electrons and holes the same relaxation time. r²SCAN usually makes a gap too narrow. HSE06 gives these bands a gap of 0.40 eV.", "The bands have a gap of 0.04 eV, against a gap or overlap of under 0.05 eV without spin–orbit coupling. A narrow gap or an overlap can change much with the method, and these results with it.", "Within 0.3 eV of their top, the valence bands have maxima at Γ (one valley, shared by 2 bands) and at Γ (one valley, shared by 2 bands, 0.08 eV lower).", "If the real crystal has a gap, even HSE06 may leave it too narrow or closed, since the structure was relaxed without one, which can move the bonds that set it.", "The highest power factor is sought among the dopings of 10¹⁷ to 10²¹ per cm³ that give the coefficient the carriers' own sign, and leave the Fermi level within 0.5 eV of the gap. At 300, 600 and 900 K it is still rising at one of those limits. At 300 K its coefficient is under 100 μV/K in size, so the carriers' own conduction of heat would leave a poor thermoelectric.", "The remaining notes are on the crystal's structure and ground state.", "Learned potentials relaxed some other structures of this formula and put them higher, and DFT didn't calculate them, so one may still be lower.", "The ground state's bands, in r²SCAN+rVV10, touch or overlap only slightly, and that functional can close a real gap.", "Spin–orbit coupling takes the ground state's density of states at the Fermi level from 0.10 to 0.07 per eV per atom."]}, "run_times": {"this_property": ["r²SCAN single point, 2 runs (9 atoms): 6 s (3×3×3 k-mesh) and 7 s (5×5×5 k-mesh) on 4 vCPUs (Intel Xeon).", "r²SCAN single point with band energies, 3 runs (9 atoms, 4×4×4 k-mesh): from 16 s (bands at 11 k-points) to 20 s (bands at 33 k-points) on 4 vCPUs (Intel Xeon), summing to 53 s.", "r²SCAN single point with band energies (9 atoms, 4×4×4 k-mesh, bands at 97 k-points): 11 s on 16 vCPUs (AMD EPYC).", "r²SCAN+SOC single point with band energies, 3 runs (9 atoms, 4×4×4 k-mesh): from 10 s (bands at 10 k-points) to 29 s (bands at 61 k-points) on 16 vCPUs (AMD EPYC), summing to 53 s.", "BoltzTraP2, band interpolation and Boltzmann transport (9 atoms, 8 bands, 61 irreducible k-points): 4 s on 4 vCPUs (AMD EPYC).", "BoltzTraP2, band interpolation and search for valleys (9 atoms, 8 bands, 61 irreducible k-points): 3 s on 4 vCPUs (AMD EPYC).", "Together these used 22 vCPU-minutes."]}}